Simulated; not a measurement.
{"formula": "Na6Si2Se7", "space_group": "C2/c", "property": "band gap", "method": {"name": "HSE06, without phonons or spin–orbit coupling, but for the values that name the coupling", "program": "dft", "known_error": "In our tests on 150 semiconductors to which it gave 1 to 4 eV, HSE06 missed the measured gap by 0.3 eV on average, and was up to about 1 eV too narrow in ionic ones."}, "notes": ["HSE06's band edges were sought on its k-mesh, at points where the ground state's bands lie at or near their edges, and where its own levels pointed to a narrower gap. So a place that symmetry doesn't fix is usually taken from those bands, and is only rough.", "Coordinates of k are in the reciprocal axes of the conventional cell."], "structure": {"cell": {"a": 9.308, "b": 10.751, "c": 15.602, "beta": 104.85}, "sites": [["Na", "4a", 0, 0, 0], ["Na", "4e", 0, 0.0817, 0.25], ["Na", "8f", 0.1218, 0.3548, 0.5755], ["Na", "8f", 0.2271, 0.22, 0.86], ["Si", "8f", 0.1565, 0.42, 0.3613], ["Se", "4e", 0, 0.5375, 0.25], ["Se", "8f", 0.0519, 0.2444, 0.3953], ["Se", "8f", 0.1313, 0.1234, 0.6785], ["Se", "8f", 0.1945, 0.4348, 0.9709]], "relaxed_in": "r²SCAN+rVV10", "starting_structure": "a measured one from the Crystallography Open Database"}, "values": {"band_gap_eV": 3.32, "gap_type": "indirect, but nearly direct", "valence_top_at": "near k = (0, 0.67, 0)", "conduction_bottom_at": "Γ", "least_direct_gap_eV": 3.35, "least_direct_gap_at": "Γ", "band_gap_with_spin_orbit_eV": 3.3}, "ground_state": {"method": "r²SCAN+rVV10", "program": "dft", "energy_above_hull_meV_per_atom": 1, "band_gap_eV": 2.86, "magnetic_order": "none"}, "notes_on_the_results": {"notes": ["The gap with spin–orbit coupling is HSE06's, less the 0.02 eV that the coupling takes from the gap in r²SCAN on this structure."]}, "run_times": {"this_property": ["HSE06 single point with band energies (30 atoms, 18 k-points, bands at 5 k-points): 45 s on 32 vCPUs (AMD EPYC).", "r²SCAN single point (30 atoms, 18 k-points): 24 s on 4 vCPUs (AMD EPYC).", "r²SCAN single point (30 atoms, 60 k-points): 17 s on 16 vCPUs (AMD EPYC).", "r²SCAN single point with band energies, 2 runs (30 atoms, 18 k-points): 16 s (bands at 19 k-points) and 24 s (bands at 59 k-points) on 16 vCPUs (AMD EPYC).", "r²SCAN+SOC single point with band energies (30 atoms, 18 k-points, with a search for the band edges over many further k-points): 39 s on 16 vCPUs (AMD EPYC).", "Together these used 51 vCPU-minutes.", "Of these, the runs added for a study of the band edges with spin–orbit coupling (methods run: r²SCAN, r²SCAN+SOC) used 27 vCPU-minutes.", "A calculation may also rest on runs that weren't added for it."]}}